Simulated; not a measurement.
{"formula": "Ba8CaMg2", "space_group": "Immm", "property": "electric field gradients and quadrupole couplings", "method": {"name": "r²SCAN", "program": "dft", "known_error": "In our tests on 74 crystals, none a known magnet or with a U, 83 quadrupole couplings lay typically 10% from the measured ones, but small ones can be far off, and in four salts with nearly degenerate d orbitals Fe's Mössbauer splittings were mostly 1.6 to 3 times too large."}, "notes": ["The gradients are those of the magnetic state, whose order, uneven filling of the orbitals or slight distortion can give a site a gradient or an asymmetry that the structure's symmetry forbids."], "caution": "Some of these results are doubtful; see the notes after them.", "structure": {"cell": {"a": 6.351, "b": 10.994, "c": 16.883}, "sites": [["Ba", "4g", 0, 0.3252, 0], ["Ba", "4i", 0, 0, 0.1348], ["Ba", "8l", 0, 0.2083, 0.3398], ["Ca", "2b", 0, 0.5, 0.5], ["Mg", "4j", 0.5, 0, 0.2903]], "relaxed_in": "r²SCAN", "starting_structure": "a calculated one from the Alexandria database"}, "values": {"sites": null}, "ground_state": {"method": "r²SCAN", "program": "dft", "energy_above_hull_meV_per_atom": 65, "magnetic_order": "ferrimagnetic", "kind_of_order_is_decided_in_this_method": false}, "notes_on_the_results": {"notes": ["The gradients are for atoms at rest. Vzz is the tensor's principal value of largest size, in 10²¹ V/m², and η its asymmetry. C_Q is the size of eQVzz/h, for ²⁵Mg, which has spin 5/2 and Q = +199 mb (Stone, IAEA, INDC(NDS)-0833, 2021). A site's number counts its element's sites in the structure's order. None is given as a value, since a gradient at Mg didn't settle.", "The gradient at Mg didn't settle, since its Vzz of about −0.35 changes by 0.09 on a coarser mesh of k-points.", "Vzz at other sites: Ba1 −3.84, Ba2 −4.33, Ba3 −3.27, Ca −2.46. Vzz at Ba1 and Ba3 is unsure, since it changes much with the k-points.", "At another element's site that isn't called unsure, a coarser mesh of k-points may change the gradient by up to a quarter, or by 0.04 × 10²¹ V/m² where it is small.", "The remaining notes are on the crystal's structure and ground state.", "The magnetic order is undecided, since the lowest states are too close to rank with confidence. DFT often gives a metal weak moments that the real one lacks, so this one's may not be real."]}, "run_times": {"this_property": ["r²SCAN single point with electric field gradients, 2 runs (11 atoms, spin-polarised): 4.3 min (192 k-points) and 24 min (320 k-points) on 16 vCPUs (Intel Xeon)."]}}